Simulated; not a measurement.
{"formula": "Ta14NbSn", "space_group": "Cmmm", "property": "Mössbauer parameters", "of": {"nucleus": "119Sn"}, "method": {"name": "r²SCAN", "program": "dft", "known_error": "In our tests its isomer shifts missed 27 measured ones by 0.12 mm/s on average, and its splittings were typically a quarter off, and too large for tin(II)."}, "notes": ["The parameters are for atoms at rest. Velocities are for the γ ray of 23.87 keV. The splitting has the sign of eQVzz, for the excited level's tabulated quadrupole moment Q of −132 mb (Stone, IAEA, INDC(NDS)-0833, 2021).", "The isomer shift is against CaSnO₃ or SnO₂, from the density at the nucleus by a straight line that is fitted to the measured shifts of 27 sites. How well it ranks similar crystals hasn't been tested.", "Spin–orbit coupling is left out, which can move the gradients at and beside Ta and Sn. In our tests it moved some heavy elements' by next to nothing, and Bi's in Bi₂Se₃ by over half.", "Where the asymmetry is near 1, the signs and Vzz's axis say little."], "structure": {"cell": {"a": 6.605, "b": 9.437, "c": 9.345}, "sites": [["Ta", "2a", 0, 0, 0], ["Ta", "2b", 0.5, 0, 0], ["Ta", "4e", 0.25, 0.25, 0], ["Ta", "4f", 0.25, 0.25, 0.5], ["Ta", "8n", 0, 0.2469, 0.2486], ["Ta", "8o", 0.2612, 0, 0.2451], ["Nb", "2c", 0.5, 0, 0.5], ["Sn", "2d", 0, 0, 0.5]], "relaxed_in": "r²SCAN", "starting_structure": "a calculated one from the Alexandria database"}, "values": {"sites": {"Sn": {"isomer_shift_mm_per_s": 1.32, "quadrupole_splitting_mm_per_s": 0.33, "Vzz_1e21_V_per_m2": -3.44, "asymmetry": 0.97, "Vzz_axis": "along b"}}}, "ground_state": {"method": "r²SCAN", "program": "dft", "energy_above_hull_meV_per_atom": 44, "magnetic_order": "none"}, "notes_on_the_results": {"notes": ["By Löwdin's projections, Sn's valence shell holds 1.23 s and 3.15 p electrons, of which the p orbital along the axis of Vzz holds 1.07 electrons, and the two across it 1.04 each on average. These counts move charge from anions to cations, so they compare only between sites with like neighbours, and to about 0.03 electron. In our tests an imbalance of under 0.2 electron followed the gradient poorly. In a few test crystals an s electron was worth about +3.6 mm/s of shift, and a p electron −0.4."]}, "run_times": {"this_property": ["r²SCAN single point with electric field gradients, 2 runs (16 atoms): 15 s (360 k-points) and 16 s (847 k-points) on 16 vCPUs (AMD EPYC).", "r²SCAN single point (16 atoms, 768 k-points): 40 s on 16 vCPUs (AMD EPYC).", "Together these used 19 vCPU-minutes."]}}